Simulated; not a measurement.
{"formula": "Ta2CoB2", "space_group": "Immm", "property": "orbital make-up of the electronic states", "method": {"name": "r²SCAN, with Löwdin's projections of the states", "program": "our DFT code", "known_error": "In our tests on 61 crystals, our DFT code and VASP agreed within 0.05 eV on a centre and 1 point on a share nine times in ten, but another choice of orbitals often changes a share by 10 to 60% of itself, and typically moves a centre by 0.1 eV, or by 0.3 for an early metal's d and 0.7 for a metal's p."}, "notes": ["Our DFT code projects the states on free atoms' orbitals, made orthogonal by Löwdin's method, and our own script averages over energy, so counts and shares are approximate.", "A shell's centre is the mean energy of the middle 80% of its filled states, over all its element's atoms, and its marks are the means around their 10% and 90% points. Its count includes its share of the bonds, so a formally empty shell has one too.", "Energies are from the Fermi level, and states are counted down to −12 eV, or −17 for Ta 5d and B 2p. A shell may have gaps between its marks, so its centre is a mean and needn't be a level. Weight in a distant band can pull a mark far out, and the centre too.", "Densities of states are of both spins, and are converged to about 5%, except beside narrow peaks and in dips. Those at the Fermi level are averaged over about 0.1 eV, so beside a steep edge they take in its tail.", "The rest of the states lies in shells that aren't named, such as most elements' outer s, or in no orbital, as between the atoms. Most metals' empty p shells aren't projected on, so their neighbours' counts and shares take in part of that weight.", "These states are calculated without spin–orbit coupling, which would split Ta 5d.", "The remaining notes are on the crystal's structure and ground state.", "r²SCAN puts the magnetic metals Cr, Fe and Co too low in energy beside many of their compounds, so one that has been made can seem unstable, most of all where that element is among its competing phases.", "r²SCAN can give a metal moments that are too large, or that the real one lacks, and can choose the wrong order."], "values": {"filled_shells": {"Ta 5d": {"electrons_per_atom": 3.9, "centre_eV": -3.06, "lower_mark_eV": -7.2, "upper_mark_eV": -0.6}, "Co 3d": {"electrons_per_atom": 7.7, "centre_eV": -2.33, "lower_mark_eV": -4.4, "upper_mark_eV": -0.6}, "B 2p": {"electrons_per_atom": 2.6, "centre_eV": -4.11, "lower_mark_eV": -7.7, "upper_mark_eV": -1.5}}, "states_at_the_fermi_level_per_eV_per_atom": 0.38, "mean_states_per_eV_per_atom_in_ranges_from_the_fermi_level": {"−1.5 to 0 eV": 0.65, "−0.3 to 0 eV": 0.56, "0 to 0.3 eV": 0.32, "0 to 1.5 eV": 0.39}, "shares_at_the_fermi_level_percent": {"Co 3d": 45, "Ta 5d": 42, "B 2p": 9, "the rest": 4}, "states_at_the_fermi_level_per_eV_per_atom_of_its_element": {"Ta 5d": 0.41, "Co 3d": 0.86, "B 2p": 0.087}}, "structure": {"cell": {"a": 3.241, "b": 4.662, "c": 7.241}, "sites": [["Ta", "4i", 0, 0, 0.2924], ["Co", "2b", 0, 0.5, 0.5], ["B", "4g", 0, 0.2975, 0]], "relaxed_in": "r²SCAN", "starting_structure": "a calculated one from the Alexandria database"}, "ground_state": {"method": "r²SCAN", "program": "our DFT code", "energy_above_hull_meV_per_atom": 29, "magnetic_order": "antiferromagnetic"}, "notes_on_the_results": {"notes": ["Within 1.5 eV of the Fermi level the density of states, per eV and atom and averaged over about 0.1 eV, is highest (0.77) at −1.30 eV. Within 1.5 eV of the Fermi level it is lowest (0.25) at the upper end of that range."]}, "run_times": {"this_property": ["Our DFT code, r²SCAN single point with density of states (10 atoms, 486 k-points, 3,179-point k-mesh for the density of states, spin-polarised): 53 s on 16 vCPUs (AMD EPYC)."]}}